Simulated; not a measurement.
{"formula": "SrWO4", "space_group": "I4_1/a", "property": "the optical frequencies, with the atoms that move in each", "method": {"name": "lattice dynamics at Γ, starting from the crystal as relaxed in PBEsol", "program": "our DFT code", "run_in": "PBEsol", "as_run": ["Our DFT code calculated the vibrations at Γ by perturbation theory in PBEsol, for the relaxed crystal."], "in_general": "The harmonic frequencies at the zone centre of the primitive cell are calculated in the ground state's own method and magnetic order, for a metal or an insulator. They leave out the longitudinal shift, anharmonicity and the rest of the zone, so they can't show that a crystal is stable. Against 15 or more crystals' measurements, r²SCAN's and HSE06's highest frequency was typically 2 or 3% off, more if soft. Our DFT code gives the force constants, or VASP the forces on displaced atoms, from which our own scripts take them. The scripts impose the crystal's symmetry and the acoustic sum rule, and find the modes."}, "notes": ["Our DFT code calculated the vibrations at Γ by perturbation theory in PBEsol, for the relaxed crystal."], "structure": {"origin_choice": 2, "cell": {"a": 5.404, "c": 11.84}, "sites": [["Sr", "4a", 0, 0.25, 0.125], ["W", "4b", 0, 0.25, 0.625], ["O", "16f", 0.1434, 0.0142, 0.7085]], "relaxed_in": "PBEsol", "starting_structure": "a calculated one from the Materials Project"}, "values": {"lowest_optical_vibration_at_Γ_in_cm⁻¹": 69, "highest_vibration_at_Γ_without_the_longitudinal_shift_in_cm⁻¹": 915}, "notes_on_the_results": {"notes": ["Optical vibrations at Γ in cm⁻¹, each with the element that has the largest share of its kinetic energy: 69 (80% W), 100 (×2, 68% W), 130 (×2, 84% O), 130 (×2, 83% Sr), 139 (70% Sr), 147 (×2, 58% Sr), 160 (94% Sr), 191 (100% O), 234 (100% O), 236 (×2, 92% O), 240 (90% O), 296 (×2, 90% O), 325 (100% O), 325 (99% O), 362 (97% O), 369 (×2, 95% O), 397 (98% O), 403 (100% O), 789 (90% O), 792 (×2, 88% O), 796 (×2, 88% O), 827 (87% O), 912 (100% O), 915 (100% O). In a polar crystal these are the transverse frequencies.", "Each element's frequency in cm⁻¹, if one of its atoms moved in every primitive cell, all in step, with the other atoms held, as a root mean square over sites and directions: Sr 135, W 297 and O 517. The root mean square of all the frequencies at Γ, with the three acoustic ones as zero, is 442 cm⁻¹."]}, "run_times": {"this_calculation": ["Our DFT code, PBEsol DFPT Γ-point phonons with their ground state (12 atoms, 75 k-points): 45 s on 16 vCPUs (Intel Xeon)."]}}